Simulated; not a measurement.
{"formula": "Rb3SmTb2S6", "space_group": "C2/m", "property": "band gap", "method": {"name": "HSE06, without phonons or spin–orbit coupling", "program": "our DFT code", "known_error": "In our tests on six semiconductors with 4f electrons in the core, HSE06's gap was narrower than the measured one, mostly an edge of absorption, by 0.35 eV on average and by up to 0.6."}, "notes": ["HSE06's band edges were sought on its k-mesh, at points where the ground state's bands lie at or near their edges, and where its own levels pointed to a narrower gap. So a place that symmetry doesn't fix is usually taken from those bands, and is only rough.", "Real 4f levels can lie within the gap, and absorb light below it.", "Coordinates of k are in the reciprocal axes of the conventional cell.", "The remaining notes are on the crystal's structure and ground state.", "Sm and Tb are calculated as trivalent, with their 4f electrons held in the core, so those moments and levels are left out. Their PAW files are pslibrary's, regenerated with an added f projector that was set by agreement with VASP.", "Sm's empty 4f level may really lie below the conduction band, and narrow the gap."], "values": {"band_gap_eV": 3.16, "gap_type": "indirect", "valence_top_at": "Γ", "conduction_bottom_at": "zone-boundary point k = (0, 1, 0)", "least_direct_gap_eV": 3.54, "least_direct_gap_at": "near k = (0.51, 0.34, −0.45)"}, "structure": {"cell": {"a": 7.072, "b": 12.25, "c": 7.973, "beta": 107.2}, "sites": [["Rb", "2a", 0, 0, 0], ["Rb", "4g", 0, 0.3341, 0], ["Sm", "2d", 0, 0.5, 0.5], ["Tb", "4h", 0, 0.1667, 0.5], ["S", "4i", 0.2277, 0, 0.6955], ["S", "8j", 0.234, 0.3313, 0.6957]], "relaxed_in": "r²SCAN+rVV10", "starting_structure": "a calculated one from the Alexandria database"}, "ground_state": {"method": "r²SCAN+rVV10", "program": "our DFT code", "energy_above_hull_meV_per_atom": 1, "band_gap_eV": 2.56, "magnetic_order_without_4f_moments": "none"}, "run_times": {"this_property": ["Our DFT code, HSE06 single point with band energies (12 atoms, 30 k-points, bands at 5 k-points): 2.1 min on 16 vCPUs (AMD EPYC)."]}}